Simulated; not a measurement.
{"formula": "La4AsTe3", "space_group": "Cmmm", "property": "plasma frequency and Fermi velocity", "method": {"name": "r²SCAN+rVV10", "program": "The DFT code and BoltzTraP2 26.3.1", "known_error": "In our tests on 28 metals, its plasma frequencies missed the measured ones by 13% in the median and were mostly too high, most of all in the magnets Fe and FeSn, at 1.7 and 2.6 times the measured."}, "notes": ["BoltzTraP2 interpolated the bands from 952 irreducible k-points. The sums over the Fermi surface are at 300 K, without spin–orbit coupling. The plasma frequency is Drude's, unscreened. All electrons are taken to have one mean free path λ, which isn't calculated. Correlations that make electrons heavier are left out."], "structure": {"cell": {"a": 9.102, "b": 12.792, "c": 4.493}, "sites": [["La", "4g", 0.2717, 0, 0], ["La", "4j", 0, 0.2624, 0.5], ["As", "2c", 0.5, 0, 0.5], ["Te", "2d", 0, 0, 0.5], ["Te", "4e", 0.25, 0.25, 0]], "relaxed_in": "r²SCAN+rVV10", "starting_structure": "a calculated one from the Alexandria database"}, "values": {"plasma_frequency_eV": 3.12, "rms_fermi_velocity_1e5_m_per_s": 4.87, "resistivity_times_mean_free_path_1e-16_ohm_m2": 26.2, "lowest_plasma_frequency_eV": 3.02, "highest_plasma_frequency_eV": 3.18, "resistivity_times_mean_free_path_along_best_axis_1e-16_ohm_m2": 25.3, "resistivity_times_mean_free_path_along_worst_axis_1e-16_ohm_m2": 27.3}, "ground_state": {"method": "r²SCAN+rVV10", "program": "dft", "energy_above_hull_meV_per_atom": 3, "magnetic_order": "none"}, "notes_on_the_results": {"notes": ["The plasma frequency is 3.18 eV along b, 3.16 along c and 3.02 along a, with a root mean square of 3.12. On their own k-mesh, these sums have 0.51 states per eV and atom at the Fermi level.", "The resistivity times λ is 25.3 × 10⁻¹⁶ Ω m² along b, 26.0 along c and 27.3 along a, with a harmonic mean of 26.2."]}, "run_times": {"this_property": ["r²SCAN+rVV10 single point with band energies, 7 runs (8 atoms, 180 k-points): from 10 s (bands at 58 k-points) to 46 s (bands at 952 k-points) on 16 vCPUs (AMD EPYC), summing to 2.7 min.", "BoltzTraP2, band interpolation and Boltzmann transport, 4 runs (8 atoms, 4 bands): from 2 s (58 irreducible k-points) to 6 s (952 irreducible k-points) on 4 vCPUs (AMD EPYC), summing to 13 s.", "Together these used 44 vCPU-minutes."]}}